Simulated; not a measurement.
{"material": "amorphous TiO₂", "defect": "Ni in place of Ti", "method": "These results are calculated by density functional theory, in the hybrid HSE06 unless a key names another functional. The film is modelled by 6 periodic cells, with no surface, which were chosen from 8 for a low energy and a wide gap. First the learned potential PET-MAD-S 1.6 quenched them from the melt at about 50 K/ps, with springs to keep hot anions from pairing. r²SCAN then aged each by keeping whichever of over 100 local disturbances lowered it, and r²SCAN+rVV10 relaxed it to zero stress. Plain r²SCAN then relaxed its atoms once more. Each site is a random Ti atom of a cell. The film only relaxes about the defect, and isn't melted or annealed with it, so an impurity that was there during growth may be bonded otherwise. Our plane-wave PAW DFT code relaxed each charge at fixed volume and spin, first in r²SCAN (500 eV) from distorted starts and from the neighbouring charges' structures, and then in HSE06 (450 eV) from the best of those, at Γ. Spin–orbit coupling and zero-point motion are left out. Charged cells have Kumagai and Oba's correction, and vertical levels that of Gake et al., both in our own code, with the film's dielectric constants from perturbation theory in r²SCAN, at Γ in one to three of its cells.", "known_error": "In our tests, mostly on vacancies, H and main-group guests in oxides and nitrides, a site's thermodynamic level in HSE06 moved by 0.05 eV in VASP at the same structures (root mean square), by 0.2 in a cell four times as large, and by 0.2 with 60% more starts, which moved a mean of six sites by 0.1. Most hardly moved, and a few by 1 eV or more. Those starts moved HSE06's vertical levels by 0.4 eV, and formation energies in both HSE06 and r²SCAN by 0.2, apart from two sites in Si₃N₄. Where we compared them, HSE06's gaps of such cells lay from about 1.5 eV under measured ones (SiO₂ and AlN) to about 1 over (Nb₂O₅), so whether a level near an edge is in a real film's gap isn't settled.", "check_against_measurements": "In HSE06, eleven vertical levels in amorphous oxides were 0.9 eV from measured absorption, photoemission and detrapping energies (root mean square), which misses our bar of 0.6, though an absorption also has the attraction that these leave out. The error in a change was 1.2 eV, against 2.1 for predicting none. HSE06's thermodynamic levels in two silicate glasses failed against redox potentials in melts: under 80% of pairs were in order, and changes were worse than predicting none. A melt compensates each charge and these cells don't, and the errors follow the defect's charge, by about 1 eV for each unit.", "definitions": "A level is the Fermi level at which two relaxed charges are equal in energy, whatever barrier lies between them. A vertical level keeps the atoms of its first charge, and has no attraction between electron and hole. Each method's edges are its own highest filled and lowest empty levels of the same cell with nothing added. They can be tail states, and they and the film's own traps can lie on the miscoordinated atoms that a fast quench leaves. U is the level at which a charge gains an electron less that at which it loses one. It is given only at sites where every carrier is on or beside the defect, and the spin on the Ni changes in both steps with no bond between anions made or broken, so its mean needn't be the difference of the mean levels. A carrier counts as spread if under about half of it lies in a sphere of 15 atoms' volume. So small a cell can't hold a shallow, hydrogen-like state. A state with no unpaired electron is spin-restricted. Each method has its own state of each charge, which is the lowest that it found, except that one with a spread carrier has to be 0.7 eV lower to count, and one with a carrier trapped elsewhere 0.5 eV. Charges that weren't tried can be lower, as the film itself can trap further carriers. A bond is any contact within 0.45 Å of the covalent radii's sum that no third atom bridges at over 80°. Formation energies have the Fermi level at the method's own valence edge, and exchange atoms with fcc Ni and ω-Ti. They leave out what the glass itself gained, where undoing the defect shows a gain. If the Ni held all the change, its formal valence would be the charge plus 4. An atom's spin or share is that in its Voronoi cell.", "charges_tried": ["+1", "0", "−1", "−2", "−3"], "site": "4 of 6", "place_angstrom": [1.63, 6.22, 1.99], "bonds_of_the_Ti_that_was_there_in_r2scan": "O at 1.88, O at 1.93, O at 1.94, O at 1.95, O at 1.97, O at 2.05 Å", "the_host_cells_atoms_by_number_of_bonds_in_r2scan": {"O": {"2": 16, "3": 46, "4": 10}, "Ti": {"4": 2, "5": 7, "6": 22, "7": 5}}, "structure_before_relaxing_made_from_the_r2scan_host": {"lattice_angstrom": [[10.589, 0.21, 0.247], [0.209, 10.843, 0.093], [0.248, 0.098, 10.787]], "positions_angstrom": {"O1": [4.36, 4.48, 0.69], "O2": [4.4, 3.55, 3.91], "O3": [6.6, 5.68, 9.8], "O4": [8.26, 1.69, 6.59], "O5": [0.23, 1.23, 9.55], "O6": [7.53, 3.65, 0.26], "O7": [5.27, 7.75, 9.95], "O8": [6.3, 8.4, 4.4], "O9": [2.71, 1.0, 9.96], "O10": [9.65, 1.86, 1.42], "O11": [5.15, 6.38, 3.42], "O12": [9.17, 4.1, 5.79], "O13": [9.73, 1.47, 4.36], "O14": [2.16, 7.64, 7.29], "O15": [6.7, 1.44, 4.33], "O16": [5.92, 8.26, 1.43], "O17": [1.65, 4.91, 0.65], "O18": [1.21, 3.0, 5.16], "O19": [9.97, 8.36, 7.82], "O20": [5.02, 11.01, 8.32], "O21": [1.53, 2.36, 2.55], "O22": [9.52, 4.67, 0.93], "O23": [6.15, 6.33, 6.13], "O24": [5.36, 10.74, 5.59], "O25": [3.48, 8.51, 4.7], "O26": [8.58, 3.46, 3.26], "O27": [1.55, 10.95, 1.4], "O28": [8.72, 2.81, 9.04], "O29": [8.7, 8.13, 2.75], "O30": [2.65, 4.91, 3.05], "O31": [4.94, 8.17, 7.07], "O32": [1.84, 6.01, 9.26], "O33": [10.25, 10.26, 3.14], "O34": [4.23, 5.68, 8.46], "O35": [10.91, 2.48, 7.53], "O36": [5.1, 2.55, 6.89], "O37": [10.17, 9.68, 0.49], "O38": [9.34, 7.13, 9.93], "O39": [0.26, 6.91, 0.8], "O40": [6.67, 3.71, 5.25], "O41": [6.74, 1.2, 0.63], "O42": [2.88, 9.31, 10.65], "O43": [2.73, 1.71, 7.47], "O44": [11.11, 8.79, 5.41], "O45": [5.82, 2.89, 9.52], "O46": [7.45, 5.16, 7.65], "O47": [3.3, 1.69, 4.91], "O48": [8.9, 10.67, 8.82], "O49": [8.42, 9.99, 5.31], "O50": [7.3, 6.3, 1.31], "O51": [4.2, 1.84, 1.37], "O52": [4.95, 10.31, 0.23], "O53": [2.67, 10.22, 6.71], "O54": [0.58, 3.67, 9.79], "O55": [10.02, 5.3, 8.28], "O56": [1.89, 4.13, 7.5], "O57": [6.98, 10.3, 2.7], "O58": [10.8, 6.26, 3.55], "O59": [3.26, 3.32, 9.47], "O60": [7.68, 5.84, 3.73], "O61": [0.97, 5.72, 5.89], "O62": [1.43, 8.18, 2.59], "O63": [10.82, 11.07, 6.74], "O64": [1.62, 10.93, 4.31], "O65": [6.15, 3.85, 2.23], "O66": [8.93, 6.74, 6.02], "O67": [0.88, 9.55, 8.85], "O68": [3.35, 6.85, 1.35], "O69": [7.35, 7.69, 8.48], "O70": [3.64, 5.91, 5.79], "O71": [7.95, 9.17, 10.67], "O72": [3.68, 9.83, 2.31], "Ti73": [6.67, 10.25, 0.93], "Ti74": [4.72, 7.19, 5.14], "Ti75": [4.5, 4.93, 2.55], "Ti76": [3.33, 4.97, 10.17], "Ti77": [9.33, 1.34, 7.91], "Ti78": [10.54, 7.0, 5.12], "Ti79": [0.19, 1.1, 2.45], "Ti80": [3.29, 0.39, 0.86], "Ti81": [7.06, 7.41, 10.6], "Ti82": [7.59, 5.26, 5.56], "Ti83": [10.26, 8.7, 2.05], "Ti84": [9.67, 3.01, 10.75], "Ti85": [5.87, 6.61, 8.03], "Ti86": [2.47, 3.14, 3.86], "Ti87": [4.48, 9.92, 6.96], "Ti88": [1.69, 1.22, 5.97], "Ti89": [2.62, 5.83, 7.33], "Ti90": [8.24, 2.57, 4.84], "Ti91": [4.11, 8.37, 0.59], "Ti92": [1.15, 9.03, 7.07], "Ti93": [7.24, 4.03, 9.18], "Ti94": [2.43, 9.41, 3.56], "Ti95": [5.74, 2.72, 0.76], "Ti96": [8.95, 6.79, 8.0], "Ti97": [1.48, 10.5, 10.35], "Ti98": [6.82, 10.24, 4.49], "Ti99": [10.8, 4.31, 6.84], "Ti100": [9.6, 9.2, 9.55], "Ti101": [10.9, 5.87, 10.48], "Ti102": [1.59, 2.42, 8.87], "Ti103": [5.2, 2.29, 5.07], "Ti104": [4.44, 1.93, 8.4], "Ti105": [7.01, 7.44, 2.92], "Ti106": [10.11, 10.49, 5.02], "Ti107": [7.96, 4.62, 2.05], "Ni108": [1.63, 6.22, 1.99]}}, "gap_in_hse06_ev": 4.23, "gap_in_r2scan_ev": 2.96, "levels": [{"charges": "+1/0", "above_valence_edge_in_hse06_ev": 1.94, "below_conduction_edge_in_hse06_ev": 2.29, "above_valence_edge_in_r2scan_ev": 0.47}, {"charges": "0/−1", "above_valence_edge_in_hse06_ev": 1.38, "below_conduction_edge_in_hse06_ev": 2.85, "above_valence_edge_in_r2scan_ev": 1.18}, {"charges": "−1/−2", "above_valence_edge_in_hse06_ev": 1.99, "below_conduction_edge_in_hse06_ev": 2.24, "above_valence_edge_in_r2scan_ev": 1.75}, {"charges": "−2/−3", "above_valence_edge_in_hse06_ev": 3.59, "below_conduction_edge_in_hse06_ev": 0.65, "above_valence_edge_in_r2scan_ev": 3.03, "notes_on_hse06": ["Here a carrier lies mainly on the film's atoms beyond the defect's first neighbours at charge −3, in a trap that the film has anyway or that the defect made."]}, {"charges": "+1/−1", "above_valence_edge_in_hse06_ev": 1.66, "below_conduction_edge_in_hse06_ev": 2.57, "above_valence_edge_in_r2scan_ev": 0.82}], "vertical_levels": [{"from_charge": "+1", "to_charge": "0", "above_valence_edge_in_hse06_ev": 3.18, "below_conduction_edge_in_hse06_ev": 1.05}, {"from_charge": "0", "to_charge": "−1", "above_valence_edge_in_hse06_ev": 2.6, "below_conduction_edge_in_hse06_ev": 1.63}, {"from_charge": "−1", "to_charge": "0", "above_valence_edge_in_hse06_ev": 0.21, "below_conduction_edge_in_hse06_ev": 4.02}, {"from_charge": "−1", "to_charge": "−2", "above_valence_edge_in_hse06_ev": 3.28, "below_conduction_edge_in_hse06_ev": 0.95}, {"from_charge": "−2", "to_charge": "−1", "above_valence_edge_in_hse06_ev": 0.4, "below_conduction_edge_in_hse06_ev": 3.83}], "u_by_charge_in_hse06_ev": {"−1": 0.61}, "states_in_hse06": [{"charge": "+1", "unpaired_electrons": 1, "carriers": "on or beside the defect", "lowest_of_the_charges_tried_at_fermi_levels": "below 1.66 eV", "formation_energy_in_r2scan_ev": 7.23, "correction_included_in_hse06_ev": 0.0, "bonds_of_the_added_Ni": "O at 1.82, O at 1.87, O at 1.91, O at 1.93, O at 2.07, O at 2.19 Å", "new_bonds_between_anions": ["O17–O30 at 1.36 Å"], "atoms_with_most_spin": [{"atom": "Ni108", "spin": 1.18}, {"atom": "O17", "spin": -0.19, "from_the_added_atom_angstrom": 1.8, "bonds": "O at 1.36, Ni at 1.82, Ti at 2.26 Å"}, {"atom": "O30", "spin": -0.14, "from_the_added_atom_angstrom": 1.9, "bonds": "O at 1.36, Ni at 1.93, Ti at 2.04 Å"}], "other_minima": [{"uncorrected_energy_over_this_in_hse06_ev": 0.11, "unpaired_electrons": 1}, {"uncorrected_energy_over_this_in_hse06_ev": 0.87, "unpaired_electrons": 1, "carriers": "some trapped elsewhere in the film"}, {"uncorrected_energy_over_this_in_hse06_ev": 0.98, "unpaired_electrons": 1}, {"uncorrected_energy_over_this_in_hse06_ev": 1.37, "unpaired_electrons": 3}, {"uncorrected_energy_over_this_in_hse06_ev": 1.62, "unpaired_electrons": 1}, {"uncorrected_energy_over_this_in_hse06_ev": 1.63, "unpaired_electrons": 3}], "unpaired_electrons_tried_in_either_method": [1, 3, 5], "starts": {"HSE06": 8, "r²SCAN": 21}, "largest_force_ev_per_angstrom": 0.026, "relaxed_positions_of_atoms_that_moved_over_0.15_angstrom": {"O1": [4.56, 4.4, 0.72], "O2": [4.39, 3.81, 4.09], "O7": [5.37, 7.85, 9.88], "O10": [9.31, 1.67, 1.3], "O12": [9.41, 4.11, 5.67], "O14": [2.13, 7.62, 7.53], "O15": [6.62, 1.44, 4.48], "O17": [2.05, 4.53, 1.24], "O21": [0.76, 2.54, 2.54], "O24": [5.47, 10.39, 5.7], "O26": [8.8, 3.52, 3.33], "O27": [1.5, 11.14, 1.32], "O30": [2.64, 4.63, 2.46], "O32": [1.9, 5.8, 9.7], "O33": [10.57, 10.08, 3.21], "O35": [10.87, 2.65, 7.72], "O36": [5.1, 2.78, 6.91], "O40": [6.85, 3.76, 5.26], "O46": [7.63, 5.19, 7.62], "O47": [3.62, 1.54, 5.02], "O55": [10.2, 5.46, 8.36], "O56": [2.0, 4.24, 7.52], "O58": [10.76, 5.6, 3.65], "O61": [1.1, 5.83, 5.85], "O62": [1.18, 7.68, 2.99], "O65": [6.25, 3.67, 2.31], "O66": [9.14, 6.74, 5.93], "O68": [3.27, 6.75, 0.87], "O72": [3.34, 9.61, 2.24], "Ti75": [4.67, 4.76, 2.62], "Ti76": [3.55, 5.08, 10.21], "Ti78": [10.76, 6.96, 4.99], "Ti79": [-0.07, 0.97, 2.27], "Ti82": [7.73, 5.35, 5.55], "Ti83": [10.26, 8.54, 2.04], "Ti86": [0.02, 3.61, 3.76], "Ti87": [4.55, 9.89, 7.11], "Ti88": [2.06, 1.3, 5.68], "Ti89": [2.76, 5.92, 7.31], "Ti90": [8.15, 2.43, 4.96], "Ti94": [2.25, 9.27, 3.62], "Ti99": [10.98, 4.28, 6.94], "Ti101": [10.72, 5.83, 10.39], "Ti103": [5.19, 2.57, 5.11]}}, {"charge": "0", "unpaired_electrons": 0, "carriers": "on or beside the defect", "formation_energy_in_r2scan_ev": 7.69, "bonds_of_the_added_Ni": "O at 1.79, O at 1.79, O at 1.84, O at 1.87, O at 1.89, O at 1.92 Å", "other_minima": [{"uncorrected_energy_over_this_in_hse06_ev": 0.28, "unpaired_electrons": 2}], "unpaired_electrons_tried_in_either_method": [0, 2, 4], "starts": {"HSE06": 2, "r²SCAN": 25}, "largest_force_ev_per_angstrom": 0.033, "relaxed_positions_of_atoms_that_moved_over_0.15_angstrom": {"O2": [4.35, 3.66, 4.09], "O10": [9.44, 1.78, 1.28], "O12": [9.26, 4.1, 5.66], "O13": [9.66, 1.37, 4.26], "O14": [1.96, 7.52, 7.24], "O18": [1.39, 2.95, 5.1], "O19": [9.85, 8.5, 7.79], "O21": [0.94, 2.72, 2.56], "O24": [5.54, 10.36, 5.78], "O27": [1.49, 11.24, 1.3], "O30": [2.64, 5.16, 2.98], "O33": [10.59, 10.16, 3.15], "O36": [5.16, 2.67, 6.97], "O38": [9.53, 7.08, 9.85], "O47": [3.7, 1.42, 5.06], "O48": [8.9, 10.79, 8.93], "O52": [4.89, 10.25, 0.36], "O55": [10.19, 5.45, 7.98], "O56": [1.97, 4.28, 7.37], "O58": [10.73, 5.73, 3.21], "O61": [0.97, 5.51, 5.27], "O62": [1.19, 7.72, 2.95], "O64": [1.75, 10.9, 4.4], "O66": [9.12, 6.78, 5.85], "O68": [3.05, 6.86, 1.0], "O72": [3.32, 9.64, 2.24], "Ti75": [4.54, 4.79, 2.73], "Ti76": [3.36, 5.03, 10.32], "Ti78": [10.6, 6.99, 4.77], "Ti79": [0.01, 1.18, 2.31], "Ti82": [7.74, 5.33, 5.57], "Ti86": [1.27, 4.11, 3.62], "Ti87": [4.53, 9.87, 7.13], "Ti88": [2.13, 1.25, 5.69], "Ti89": [2.78, 5.88, 7.47], "Ti94": [2.28, 9.26, 3.65], "Ti103": [5.28, 2.51, 5.14]}}, {"charge": "−1", "unpaired_electrons": 1, "carriers": "on or beside the defect", "lowest_of_the_charges_tried_at_fermi_levels": "above 1.66 eV and below 1.99 eV", "formation_energy_in_r2scan_ev": 8.87, "correction_included_in_hse06_ev": 0.05, "bonds_of_the_added_Ni": "O at 1.80, O at 1.81, O at 1.89, O at 1.90, O at 2.06, O at 2.21 Å", "atoms_with_most_spin": [{"atom": "Ni108", "spin": 0.9}], "other_minima": [{"uncorrected_energy_over_this_in_hse06_ev": 0.36, "unpaired_electrons": 1}, {"uncorrected_energy_over_this_in_hse06_ev": 0.64, "unpaired_electrons": 3}], "unpaired_electrons_tried_in_either_method": [1, 3], "starts": {"HSE06": 5, "r²SCAN": 19}, "largest_force_ev_per_angstrom": 0.03, "relaxed_positions_of_atoms_that_moved_over_0.15_angstrom": {"O1": [4.3, 4.37, 0.84], "O2": [4.38, 3.66, 4.11], "O7": [5.36, 7.88, 9.88], "O10": [9.44, 1.76, 1.3], "O13": [9.66, 1.36, 4.27], "O14": [2.01, 7.54, 7.24], "O15": [6.67, 1.44, 4.47], "O18": [1.36, 2.95, 5.12], "O21": [0.9, 2.73, 2.57], "O24": [5.54, 10.38, 5.77], "O27": [1.52, 11.24, 1.31], "O30": [2.6, 5.12, 2.98], "O33": [10.6, 10.15, 3.15], "O35": [10.86, 2.61, 7.6], "O36": [5.14, 2.68, 6.98], "O47": [3.69, 1.43, 5.06], "O55": [10.18, 5.44, 8.05], "O56": [1.96, 4.25, 7.4], "O58": [10.56, 5.67, 3.42], "O61": [1.02, 5.53, 5.37], "O62": [1.18, 7.69, 2.94], "O64": [1.76, 10.9, 4.38], "O66": [9.11, 6.76, 5.9], "O68": [3.24, 6.79, 0.8], "O72": [3.33, 9.62, 2.23], "Ti75": [4.49, 4.78, 2.74], "Ti76": [3.34, 5.08, 10.36], "Ti78": [10.62, 6.93, 4.81], "Ti79": [0.02, 1.16, 2.32], "Ti86": [1.19, 4.12, 3.65], "Ti87": [4.53, 9.88, 7.12], "Ti88": [2.11, 1.25, 5.69], "Ti89": [2.77, 5.87, 7.47], "Ti94": [2.27, 9.25, 3.63], "Ti103": [5.28, 2.49, 5.16], "Ni108": [1.57, 6.21, 1.83]}}, {"charge": "−2", "unpaired_electrons": 2, "carriers": "on or beside the defect", "lowest_of_the_charges_tried_at_fermi_levels": "above 1.99 eV and below 3.59 eV", "formation_energy_in_r2scan_ev": 10.62, "correction_included_in_hse06_ev": 0.19, "bonds_of_the_added_Ni": "O at 2.02, O at 2.05, O at 2.06, O at 2.07, O at 2.08, O at 2.21 Å", "atoms_with_most_spin": [{"atom": "Ni108", "spin": 1.73}], "other_minima": [{"uncorrected_energy_over_this_in_hse06_ev": 0.06, "unpaired_electrons": 2}], "unpaired_electrons_tried_in_either_method": [0, 2], "starts": {"HSE06": 2, "r²SCAN": 18}, "largest_force_ev_per_angstrom": 0.029, "relaxed_positions_of_atoms_that_moved_over_0.15_angstrom": {"O7": [5.41, 7.86, 9.71], "O17": [1.71, 4.73, 0.71], "O29": [8.54, 8.24, 2.55], "O38": [9.11, 7.2, 9.92], "O42": [2.95, 9.44, 10.71], "O55": [9.97, 5.33, 8.1], "O57": [6.84, 10.37, 2.69], "O58": [10.54, 6.85, 3.41], "O61": [0.89, 5.61, 5.6], "O62": [1.67, 8.29, 2.53], "O68": [3.39, 6.71, 0.71], "O69": [7.34, 7.71, 8.26], "O72": [3.74, 10.21, 2.52], "Ti76": [3.39, 5.07, 10.29], "Ti81": [7.2, 7.38, 10.53], "Ti83": [10.33, 8.52, 2.17], "Ti91": [4.2, 8.27, 0.31], "Ti101": [11.16, 5.72, 10.8], "Ni108": [1.79, 6.35, 1.99]}}, {"charge": "−3", "unpaired_electrons": 3, "carriers": "some trapped elsewhere in the film", "lowest_of_the_charges_tried_at_fermi_levels": "above 3.59 eV", "formation_energy_in_r2scan_ev": 13.65, "correction_included_in_hse06_ev": 0.34, "bonds_of_the_added_Ni": "O at 2.01, O at 2.03, O at 2.06, O at 2.07, O at 2.07, O at 2.21 Å", "atoms_with_most_spin": [{"atom": "Ni108", "spin": 1.72}, {"atom": "Ti88", "spin": 0.85, "from_the_added_atom_angstrom": 6.5, "bonds": "O at 2.01, O at 2.07, O at 2.07, O at 2.07, O at 2.16, O at 2.18, O at 2.23 Å"}], "other_minima": [{"uncorrected_energy_over_this_in_hse06_ev": 0.0, "unpaired_electrons": 1}, {"uncorrected_energy_over_this_in_hse06_ev": 0.11, "unpaired_electrons": 3}, {"uncorrected_energy_over_this_in_hse06_ev": 0.12, "unpaired_electrons": 1}], "unpaired_electrons_tried_in_either_method": [1, 3], "starts": {"HSE06": 6, "r²SCAN": 18}, "largest_force_ev_per_angstrom": 0.032, "relaxed_positions_of_atoms_that_moved_over_0.15_angstrom": {"O7": [5.38, 7.85, 9.72], "O17": [1.7, 4.73, 0.71], "O29": [8.52, 8.22, 2.56], "O38": [9.08, 7.2, 9.93], "O55": [9.95, 5.32, 8.13], "O57": [6.82, 10.37, 2.69], "O58": [10.53, 6.83, 3.44], "O61": [0.91, 5.67, 5.71], "O62": [1.64, 8.27, 2.53], "O68": [3.39, 6.71, 0.74], "O69": [7.32, 7.7, 8.27], "O72": [3.75, 10.12, 2.46], "Ti83": [10.3, 8.51, 2.18], "Ti91": [4.17, 8.27, 0.33], "Ti101": [11.15, 5.7, 10.8], "Ni108": [1.77, 6.34, 1.99]}}]}